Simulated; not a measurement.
{"material": "amorphous SiO₂/largely crystalline HfO₂ with an oxide layer of 75% La and 25% Li", "family": "dipole layers between amorphous silica and largely crystalline hafnia", "design": {"dopant": "La", "codopant": "Li", "share": 25}, "added_cations_1e14_per_cm2": {"La": 5.44, "Li": 1.81}, "method": "Learned potentials made this structure. NEP89 quenched the two films, and PET-MAD relaxed them, and then, with every mass set to 25 u, melted the middle of the stack at 5000 K, held it at 3200 K for 4.5 ps, cooled it to 1400 K in 9 ps and then to 100 K, and relaxed it. r²SCAN at 500 eV (PAW, Γ point, dipole correction) then relaxed it for up to 12 steps, towards 0.12 eV/Å. Atoms tagged 0 stayed where the potentials put them, and those tagged 2 moved as one body. The undoped stacks' and crystalline oxides' values were calculated beforehand in the DFT code, with the same PAW files. A threshold shift is the vacuum step of a blank, which is the same stack with a layer of HfO₂, less this stack's.", "check_against_measurements": "This method missed its check: for six elements, differences between mean shifts were 0.32 V off, where 0.25 was allowed and predicting no change gives 0.44. That supports a large change's direction, and not its size. The other quantities are unchecked. No measured shift was compared for Li.", "limits": "There is no silicon channel, gate metal or fixed charge, and the layer was put at the interface by hand. The potentials have no explicit long-range electrostatics. PET-MAD's energies favour large dipoles more than r²SCAN's do, so it probably exaggerates differences between layers. The slab's free faces can set its gap. The melt's height is fixed by an assumed volume for each oxide, which the added thickness mostly repeats.", "note": "This is one small glass. Its step scatters from glass to glass by 0.6 to 1.2 V, depending on the layer, so only the mean of many is a prediction. A state's shares are as the DFT code divides it among the atoms, and another division would give other shares.", "zero_of_the_shifts": "The blank only adds HfO₂ to HfO₂, which should shift nothing, yet its vacuum step lies 0.26 ± 0.05 V from that of the stack with no layer, for an unknown cause. So the zero of these shifts is unsure by about that much, and those from the blank were mostly more negative than the measured ones.", "threshold_shift_of_all_cells_V": {"mean": -0.738, "standard_error": 0.068, "cells": 127, "mean_from_the_stack_with_no_layer": -0.471}, "r2SCAN": {"vacuum_step_hafnia_less_silica_eV": -0.811, "slab_gap_eV": 4.403, "highest_filled_state_shares": {"Si": 0.01, "O": 0.94, "Hf": 0.03, "La": 0.02, "Li": 0.0}, "lowest_empty_state_shares": {"Si": 0.0, "O": 0.41, "Hf": 0.58, "La": 0.01, "Li": 0.0}, "threshold_shift_V": -0.717, "largest_force_left_eV_per_angstrom": 0.471, "dopants": {"La": {"effective_coordination_number": 5.44, "oxygen_bond_angstrom": 2.465, "share_of_its_oxygens_on_Si": 0.38, "share_of_its_oxygens_on_Hf": 0.67}, "Li": {"effective_coordination_number": 3.81, "oxygen_bond_angstrom": 1.973, "share_of_its_oxygens_on_Si": 0.0, "share_of_its_oxygens_on_Hf": 1.0}}, "Si_O_Si_bridges": 45, "oxygens_on_one_Si": 7, "O_O_bonds": 0}, "structure_from_the_learned_potentials": {"cell_angstrom": [10.5, 10.5, 29.0], "elements": "Si O O O O O O O O O Si O Si O O Si Si Si O O O O Si O O O O O Si O O Si O O O Si Si O O O O O O O O Si O Si O O Si Si Si O Si Si Si Si O O Si O O Si O O O Si O O Si O O O Hf Hf Hf O O Hf Hf O O O O Hf O O O Hf O O Hf O O O Hf O O Hf Hf Hf O Hf O O O O Hf O Hf O O O Hf Hf O O O O Hf O Hf O Hf O O O O Hf O O O O O O O Hf O O O O Hf Hf La O O O La O O O O Li La Li La O La La O O", "tags": "101111111000101100001001001001001111110001001000101111111000110011000111211211111111222211121212121221211221222221112122212122121222112111211222111111111111111111", "positions_angstrom": [[6.244, 3.956, 12.091], [1.604, 3.578, 8.728], [9.027, 1.605, 9.739], [0.414, 2.912, 11.024], [7.666, 8.358, 12.025], [8.124, 9.666, 9.888], [7.08, 0.448, 11.95], [5.766, 4.702, 10.672], [4.419, 1.056, 10.461], [5.848, 6.997, 9.09], [1.526, 3.075, 7.194], [8.261, 9.441, 5.463], [7.952, 1.671, 12.609], [1.726, 1.472, 7.129], [7.692, 5.796, 12.345], [0.695, 8.062, 11.78], [8.939, 3.014, 6.11], [4.393, 4.19, 7.136], [9.164, 0.213, 7.586], [5.529, 4.785, 6.078], [5.134, 2.695, 12.322], [5.599, 0.946, 6.292], [9.341, 0.075, 5.969], [0.744, 9.369, 12.698], [7.541, 5.536, 7.648], [2.897, 3.779, 6.531], [3.435, 3.243, 14.896], [0.413, 10.182, 5.707], [8.28, 0.438, 8.907], [2.053, 7.277, 12.286], [4.138, 5.215, 8.369], [7.196, 8.347, 6.096], [1.541, 5.235, 10.738], [9.923, 7.115, 12.019], [0.797, 0.441, 10.169], [10.224, 1.482, 10.808], [1.468, 9.576, 9.57], [6.124, 4.461, 13.647], [1.435, 9.415, 7.947], [3.192, 10.084, 6.059], [8.231, 4.339, 5.406], [9.543, 1.214, 12.292], [5.116, 2.912, 7.832], [6.744, 0.899, 8.622], [8.326, 6.776, 9.902], [7.1, 5.345, 6.088], [7.702, 2.66, 7.133], [7.386, 6.855, 8.592], [2.955, 9.432, 10.215], [7.171, 6.848, 5.408], [1.631, 3.685, 10.312], [4.946, 5.763, 9.708], [3.842, 1.958, 11.671], [7.61, 3.068, 11.84], [4.403, 10.078, 9.882], [8.397, 6.944, 11.515], [7.075, 9.577, 11.135], [1.708, 10.411, 6.69], [7.702, 8.119, 7.625], [9.097, 1.572, 5.318], [2.81, 4.678, 14.446], [3.103, 4.92, 12.837], [4.488, 10.1, 8.288], [6.295, 1.896, 7.43], [0.677, 8.322, 10.181], [3.083, 1.15, 12.846], [5.653, 8.899, 6.113], [4.717, 10.113, 6.679], [10.487, 3.394, 6.62], [2.996, 3.075, 10.867], [2.678, 5.914, 11.662], [3.882, 6.427, 10.722], [4.554, 6.13, 23.682], [3.139, 3.21, 19.086], [7.351, 5.924, 14.451], [5.993, 9.633, 22.155], [6.955, 6.063, 17.609], [5.842, 6.259, 20.039], [1.206, 4.43, 14.727], [1.965, 9.451, 16.873], [4.344, 7.764, 19.698], [1.097, 0.606, 17.896], [5.758, 2.549, 20.013], [3.786, 0.457, 19.103], [2.113, 6.132, 23.631], [0.743, 2.632, 22.15], [9.805, 9.632, 23.682], [4.878, 0.883, 21.864], [0.578, 6.184, 20.051], [5.901, 9.151, 16.194], [0.85, 9.662, 20.098], [10.127, 7.882, 21.867], [9.301, 10.398, 17.561], [4.88, 7.881, 21.869], [10.185, 0.436, 15.74], [10.129, 4.383, 21.866], [2.026, 1.202, 19.516], [2.113, 2.632, 23.623], [8.761, 9.301, 19.346], [8.659, 4.38, 23.259], [5.996, 2.632, 22.16], [1.66, 4.666, 19.152], [9.805, 6.131, 23.682], [10.268, 8.018, 19.419], [4.935, 5.147, 17.422], [4.879, 4.38, 21.868], [2.154, 0.879, 21.668], [6.309, 7.123, 15.625], [0.744, 6.133, 22.156], [2.113, 9.635, 23.629], [3.407, 4.379, 23.256], [7.364, 2.634, 23.638], [7.407, 4.377, 21.675], [8.604, 6.724, 18.517], [4.927, 4.386, 19.338], [3.681, 6.656, 16.939], [7.406, 0.887, 21.675], [8.419, 1.338, 18.655], [7.406, 7.881, 21.674], [4.554, 9.631, 23.679], [3.407, 0.88, 23.254], [0.728, 2.722, 20.061], [5.993, 6.13, 22.158], [0.113, 8.606, 17.556], [3.408, 7.88, 23.257], [7.363, 9.635, 23.629], [5.748, 0.49, 17.149], [2.157, 4.383, 21.67], [10.488, 4.258, 18.013], [8.658, 7.881, 23.258], [9.807, 2.63, 23.679], [10.127, 0.881, 21.864], [1.963, 5.773, 17.428], [5.491, 7.728, 17.962], [4.554, 2.629, 23.682], [9.055, 6.972, 14.632], [3.394, 6.039, 15.075], [5.69, 0.73, 19.117], [7.364, 6.133, 23.631], [1.291, 8.437, 15.278], [6.908, 4.336, 18.607], [2.156, 7.881, 21.673], [0.744, 9.632, 22.154], [8.659, 0.881, 23.258], [10.432, 5.872, 16.258], [5.814, 9.428, 20.042], [3.445, 5.902, 19.556], [3.848, 8.558, 16.04], [8.845, 3.556, 19.414], [2.897, 8.246, 18.344], [7.96, 5.051, 16.119], [7.953, 9.434, 16.419], [5.564, 9.248, 10.653], [7.384, 8.07, 19.777], [1.323, 1.921, 14.696], [8.814, 0.381, 20.343], [5.377, 1.868, 14.834], [7.625, 1.714, 14.157], [3.135, 9.182, 13.842], [9.542, 9.19, 14.4], [5.425, 10.035, 14.494], [2.644, 0.351, 15.489]]}, "structure_after_r2SCAN": {"cell_angstrom": [10.5, 10.5, 29.0], "elements": "Si O O O O O O O O O Si O Si O O Si Si Si O O O O Si O O O O O Si O O Si O O O Si Si O O O O O O O O Si O Si O O Si Si Si O Si Si Si Si O O Si O O Si O O O Si O O Si O O O Hf Hf Hf O O Hf Hf O O O O Hf O O O Hf O O Hf O O O Hf O O Hf Hf Hf O Hf O O O O Hf O Hf O O O Hf Hf O O O O Hf O Hf O Hf O O O O Hf O O O O O O O Hf O O O O Hf Hf La O O O La O O O O Li La Li La O La La O O", "tags": "101111111000101100001001001001001111110001001000101111111000110011000111211211111111222211121212121221211221222221112122212122121222112111211222111111111111111111", "positions_angstrom": [[6.398, 4.231, 12.103], [1.604, 3.578, 8.728], [9.004, 1.632, 9.713], [0.382, 2.943, 10.998], [7.594, 8.352, 11.972], [8.118, 9.651, 9.865], [7.037, 0.49, 11.855], [5.806, 4.789, 10.629], [4.469, 1.153, 10.373], [5.848, 6.997, 9.09], [1.526, 3.075, 7.194], [8.261, 9.441, 5.463], [7.878, 1.748, 12.528], [1.726, 1.472, 7.129], [7.522, 5.778, 12.287], [0.566, 8.053, 11.798], [8.939, 3.014, 6.11], [4.393, 4.19, 7.136], [9.164, 0.213, 7.586], [5.529, 4.785, 6.078], [5.241, 2.903, 12.227], [5.599, 0.946, 6.292], [9.341, 0.075, 5.969], [0.494, 9.366, 12.697], [7.541, 5.536, 7.648], [2.897, 3.779, 6.531], [3.194, 3.485, 15.066], [0.413, 10.182, 5.707], [8.28, 0.438, 8.907], [1.974, 7.347, 12.267], [4.138, 5.215, 8.369], [7.196, 8.347, 6.096], [1.51, 5.278, 10.693], [9.858, 7.001, 11.978], [0.753, 0.467, 10.16], [10.189, 1.516, 10.801], [1.423, 9.596, 9.579], [6.119, 4.558, 13.722], [1.435, 9.415, 7.947], [3.192, 10.084, 6.059], [8.231, 4.339, 5.406], [9.451, 1.222, 12.245], [5.116, 2.912, 7.832], [6.744, 0.899, 8.622], [8.32, 6.753, 9.892], [7.1, 5.345, 6.088], [7.702, 2.66, 7.133], [7.386, 6.855, 8.592], [2.915, 9.53, 10.233], [7.171, 6.848, 5.408], [1.616, 3.713, 10.314], [4.921, 5.794, 9.704], [3.984, 2.085, 11.602], [7.682, 3.204, 11.848], [4.373, 10.145, 9.876], [8.328, 6.927, 11.499], [7.029, 9.594, 11.077], [1.708, 10.411, 6.69], [7.702, 8.119, 7.625], [9.097, 1.572, 5.318], [2.613, 4.872, 14.439], [2.968, 4.974, 12.841], [4.488, 10.1, 8.288], [6.295, 1.896, 7.43], [0.62, 8.351, 10.197], [3.44, 1.237, 12.868], [5.653, 8.899, 6.113], [4.717, 10.113, 6.679], [10.487, 3.394, 6.62], [2.987, 3.126, 10.878], [2.61, 5.982, 11.646], [3.85, 6.449, 10.724], [4.347, 6.338, 23.664], [3.095, 3.611, 18.814], [7.177, 6.173, 14.506], [5.786, 9.842, 22.138], [6.739, 6.32, 17.623], [5.686, 6.51, 20.01], [1.002, 4.777, 14.754], [1.774, 9.578, 16.869], [4.13, 7.947, 19.689], [0.759, 0.786, 17.757], [5.516, 2.754, 19.997], [3.235, 0.687, 19.02], [1.906, 6.34, 23.613], [0.536, 2.841, 22.132], [9.598, 9.84, 23.664], [4.671, 1.091, 21.846], [0.318, 6.322, 19.99], [5.7, 9.409, 16.225], [0.568, 9.877, 20.073], [9.92, 8.091, 21.85], [9.08, 10.602, 17.54], [4.672, 8.089, 21.851], [9.817, 0.749, 15.705], [9.922, 4.591, 21.848], [1.444, 1.149, 19.577], [1.906, 2.841, 23.606], [8.485, 9.567, 19.337], [8.452, 4.589, 23.241], [5.789, 2.84, 22.143], [1.589, 4.908, 19.034], [9.598, 6.34, 23.664], [9.885, 8.134, 19.425], [4.809, 5.454, 17.431], [4.672, 4.589, 21.85], [1.947, 1.088, 21.651], [6.035, 7.307, 15.64], [0.537, 6.341, 22.138], [1.906, 9.844, 23.611], [3.2, 4.588, 23.238], [7.157, 2.843, 23.62], [7.2, 4.586, 21.657], [8.374, 6.945, 18.639], [4.788, 4.618, 19.328], [3.572, 6.91, 16.823], [7.199, 1.096, 21.657], [8.56, 1.698, 18.604], [7.198, 8.09, 21.656], [4.347, 9.84, 23.662], [3.2, 1.089, 23.236], [0.6, 2.933, 20.017], [5.786, 6.339, 22.14], [-0.103, 8.775, 17.628], [3.201, 8.089, 23.24], [7.156, 9.844, 23.611], [5.484, 0.68, 17.249], [1.95, 4.592, 21.652], [10.561, 4.284, 17.707], [8.451, 8.09, 23.24], [9.6, 2.839, 23.661], [9.92, 1.09, 21.846], [1.854, 6.088, 17.378], [5.335, 8.001, 17.963], [4.347, 2.838, 23.665], [8.758, 7.373, 14.478], [3.245, 6.247, 15.0], [5.107, 0.976, 19.152], [7.157, 6.341, 23.613], [1.064, 8.537, 15.358], [6.764, 4.558, 18.569], [1.949, 8.09, 21.656], [0.536, 9.84, 22.136], [8.452, 1.09, 23.241], [10.367, 6.404, 16.081], [5.473, 9.711, 20.028], [3.264, 6.116, 19.637], [3.638, 8.826, 16.016], [8.811, 3.924, 19.248], [2.742, 8.443, 18.339], [7.915, 5.436, 16.159], [7.729, 9.636, 16.375], [5.512, 9.276, 10.632], [7.057, 8.388, 19.737], [0.985, 2.462, 15.895], [8.446, 0.695, 20.243], [5.13, 2.071, 14.579], [7.505, 1.681, 14.066], [2.883, 9.552, 13.815], [9.132, 9.694, 14.226], [5.265, 10.205, 14.494], [2.324, 0.565, 15.548]]}, "run_times": ["melt and quench of 2 cells with the learned potential PET-MAD, 64 runs (162 atoms): 2,010 to 5,324 s each on 4 vCPUs (AMD EPYC, Intel Xeon).", "r²SCAN relaxation, 127 runs (162 atoms): 122 to 1,111 s each on 16 vCPUs (AMD EPYC, Intel Xeon).", "HSE06 single point, 4 runs (162 atoms): 418 to 564 s each on 16 vCPUs (AMD EPYC)."]}